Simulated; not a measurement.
{"formula": "Sc2Cu2Zn15", "space_group": "R-3m", "property": "orbital make-up of the electronic states", "method": {"name": "r²SCAN, with Löwdin's projections of the states", "program": "our DFT code", "known_error": "In our tests on 61 crystals, our DFT code and VASP agreed within 0.05 eV on a centre and 1 point on a share nine times in ten, but another choice of orbitals often changes a share by 10 to 60% of itself, and typically moves a centre by 0.1 eV, or by 0.3 for an early metal's d and 0.7 for a metal's p."}, "notes": ["Our DFT code projects the states on free atoms' orbitals, made orthogonal by Löwdin's method, and our own script averages over energy, so counts and shares are approximate.", "A shell's centre is the mean energy of the middle 80% of its filled states, over all its element's atoms, and its marks are the means around their 10% and 90% points. Its count includes its share of the bonds, so a formally empty shell has one too.", "In our tests against measurement (in arXiv:1505.05245 and arXiv:2007.11150), r²SCAN put the d states of Zn and Cd 1.6 to 3.2 eV too high.", "Energies are from the Fermi level, and states are counted down to −12 eV, or −17 for Sc 3d and Zn 3d. A shell may have gaps between its marks, so its centre is a mean and needn't be a level. Weight in a distant band can pull a mark far out, and the centre too.", "Densities of states are of both spins, and are converged to about 5%, except beside narrow peaks and in dips. Those at the Fermi level are averaged over about 0.1 eV, so beside a steep edge they take in its tail.", "The d shell of Sc is wide enough to take in part of the neighbours' states, so its weight in the filled states and at the Fermi level can be too high."], "caution": "Some of these results are doubtful; see the notes after them.", "structure": {"cell": {"a": 8.668, "c": 12.803}, "sites": [["Sc", "6c", 0, 0, 0.3323], ["Cu", "6c", 0, 0, 0.1008], ["Zn", "9d", 0.5, 0, 0.5], ["Zn", "18f", 0.2955, 0, 0], ["Zn", "18h", 0.1631, 0.8369, 0.4842]], "relaxed_in": "r²SCAN", "starting_structure": "a calculated one from the Alexandria database"}, "values": {"filled_shells": {"Sc 3d": {"electrons_per_atom": 2.3, "centre_eV": -1.53, "lower_mark_eV": -5.6, "upper_mark_eV": -0.2}, "Cu 3d": {"electrons_per_atom": 9.8, "centre_eV": -3.05, "lower_mark_eV": -3.9, "upper_mark_eV": -2.3}, "Zn 3d": {"electrons_per_atom": 10.0, "centre_eV": -7.8, "lower_mark_eV": -8.6, "upper_mark_eV": -7.2}}, "states_at_the_fermi_level_per_eV_per_atom": 0.36, "mean_states_per_eV_per_atom_in_ranges_from_the_fermi_level": {"−1.5 to 0 eV": 0.36, "−0.3 to 0 eV": 0.37, "0 to 0.3 eV": 0.28, "0 to 1.5 eV": 0.25}, "shares_at_the_fermi_level_percent": {"Sc 3d": 38, "Cu 3d": 2, "Zn 3d": 2, "the rest": 58}, "states_at_the_fermi_level_per_eV_per_atom_of_its_element": {"Sc 3d": 1.29, "Cu 3d": 0.081, "Zn 3d": 0.009}}, "ground_state": {"method": "r²SCAN", "program": "our DFT code", "energy_above_hull_meV_per_atom": 21, "magnetic_order": "none"}, "notes_on_the_results": {"notes": ["Within 1.5 eV of the Fermi level the density of states, per eV and atom and averaged over about 0.1 eV, is highest (0.41) at −1.30 eV. Within 1.5 eV of the Fermi level it is lowest (0.21) at +0.95 eV.", "The rest of the states lies in shells that aren't named, such as most elements' outer s, or in no orbital, as between the atoms. At the Fermi level it is so large that the named shells are a poor description. Most metals' empty p shells aren't projected on, so their neighbours' counts and shares take in part of that weight."]}, "run_times": {"this_property": ["Our DFT code, r²SCAN single point with density of states (19 atoms, 6×6×6 k-mesh, 10×10×10 k-mesh for the density of states): 33 s on 16 vCPUs (AMD EPYC)."]}}